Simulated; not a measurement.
{"step": "NH2* → NH* + H*", "covered_by": "Si*, 21 in the cell, or 16.9 a nm²", "face": "tetragonal MoSi₂(112)", "about": "Part of a network of reactions for the thermal atomic layer deposition of MoSi2 on itself. The slab was cut from the crystal at rev-vdW-DF2's lattice (a = 3.215, c = 7.867 Å), and is 8.3 Å thick, with its lowest 57% of atoms held and Si outermost. In rev-vdW-DF2 it had the lowest surface energy of 19 endings of 9 low-index faces that aren't polar, each in its smallest cell, at chemical potentials midway between those of the film's equilibria with its two neighbouring solids. In rev-vdW-DF2's tests of this slab with Cl, CO and an adatom, a finer k-mesh than the energies' moved an energy of adsorption by up to 0.02 eV (1.8%), a wider cell (where the site was the same) by 0.03 eV (2.3%), and more held layers by 0.09 eV (7.4%), where the percentages are of those energies' mean size. Its outer atoms shift off their symmetric places, in patterns that lie within 0.02 eV a cell of one another. The film is taken to be this form of the crystal, though it may grow in another, or be amorphous.", "method": "Plane-wave PAW DFT in our DFT code. rev-vdW-DF2 made the structures and vibrations, from starts that learned potentials proposed, and r²SCAN+rVV10, optB88-vdW and RPBE are single points on those structures. optB88-vdW is close kin to rev-vdW-DF2, so their agreement shows little. RPBE has no dispersion, so it binds large fragments too weakly, to the slab and to each other. A star marks what is adsorbed. Energies are electronic, with no zero-point energy unless they say so. PET-MAD ran with D3 dispersion. The slab is Mo24Si60, with its lowest 48 atoms held, in a cell of 1.24 nm² by 27.5 Å, with a dipole correction. Its k-mesh is 2×2 shifted for structures and 3×3 for energies, which are extrapolated from a Gaussian smearing of 0.2 eV. Each energy had a search for lower electronic states. rev-vdW-DF2's also tested for a magnet, and the other methods have spin only where it found one. In a bond or a structure the slab's atoms are marked (s) and the layer's (l), and z is from the slab's highest atom under the layer alone. Atoms count as bonded within 1.22 times the sum of their covalent radii plus 0.1 Å, and hollows of different stacking aren't told apart. Wavenumbers are with the slab held still, so by the reduced mass the stretch of a bond to one of its atoms is too low, by up to about half where that atom is much the lighter. The layer is held still too, so the stretch of a heavy atom's bond to one of its light atoms can be several times too low. The layer serves as the surface. Its atoms stay near their places in the lowest arrangement found in which all touch the slab, and none of the slab's moves by over about 1.8 Å. Each energy is taken against that layer alone. Whatever the equation names is added to the whole layer. Whether such a layer would form, or last at a process's temperature, isn't tested here. Each reactant and product is at its lowest found, in a cell of its own with the whole layer.", "the_layer_alone_in_rev-vdW-DF2": {"copies_by_their_bonds": {"Si to 1 Si": 10, "Si to 1 Mo and 2 Si": 5, "Si to 1 Mo and 3 Si": 2, "no bond to the slab": 2, "Si to 1 Mo and 1 Si": 1, "Si to 1 Mo and 4 Si": 1}, "contacts_of_bonding_length_between_copies": {"Si–Si": 33}, "it_rebuilds_the_face": "It moves atoms of the slab by up to about 1.6 Å."}, "search": "The learned potential PET-MAD began 18 scans and 40 guesses with the bonds half made, and refined the lowest. DFT tried 2 of its lowest paths, and a lower one may exist. Moves between sites are taken to be faster than the step.", "known_errors": ["Against 15 barriers of small molecules on Ru, Rh, Ir and NiAl, derived from measurements (three are those of functionals that match molecular beams, one of them RPBE), the mean absolute error was 0.41 eV (46% of the mean size) in rev-vdW-DF2, 0.50 (55%) in r²SCAN+rVV10, 0.35 (39%) in optB88-vdW and 0.16 (18%) in RPBE. On average rev-vdW-DF2 put the 7 from the gas 0.56 eV (77%) too low, the 5 splittings on the surface 0.29 eV (31%) too low and the 3 recombinations 0.28 eV (22%) too high. In rev-vdW-DF2, 29 differences between them of over 0.2 eV (0.87 on average) were 58% off, and 86% had the right sign. So rev-vdW-DF2 missed our pass mark (0.2 eV and 25%, with differences under 50% off and 85% right in sign). RPBE met it. Trends between faces are barely tested. No measured case had a halogen, a precursor or a large ligand, or was on Mo or a silicide.", "That check is of clean faces. Among spectators only two values were checked, water's binding among O on Ru and CO's barrier to burning among O on Rh (with 0.44 of a layer, against the measured 0.5), and the mean absolute error was 0.18 eV (20% of the mean size) in rev-vdW-DF2, 0.33 (37%) in r²SCAN+rVV10, 0.18 (21%) in optB88-vdW and 0.27 (30%) in RPBE. These are too few for a pass.", "A lower arrangement may exist. A fragment that is no step's reactant has seldom had such a start.", "Of 161 random states and tops on covered faces, a search twice as long from another seed found one lower by over 0.1 eV for 29 (18%), by 1.12 eV at most, and only a higher one for 25. It found one for 1 of the 2 that had none.", "In 14 random cases with no spin in the narrower cells, VASP's r²SCAN+rVV10 gave the saddles' heights over their two ends within 0.008 eV of this program's on average (1.0% of their mean size), and 0.04 eV at worst."], "outcome": "The top is a saddle that was converged on DFT's forces, with a negative curvature along its mode. DFT relaxations from its two sides gave the structures before and after it. Those could stop at 0.05 eV/Å, so either may be a shelf and no true minimum.", "top_above_the_reactants_eV": {"covered": {"rev-vdW-DF2": 1.21, "r²SCAN+rVV10": 1.32, "optB88-vdW": 1.26, "RPBE": 1.26, "range": "0.11 eV, 9% of their mean size (0.11 eV without RPBE)"}, "clean": {"rev-vdW-DF2": 1.67, "r²SCAN+rVV10": 1.74, "optB88-vdW": 1.73, "RPBE": 1.92}}, "top_above_the_products_eV": {"covered": {"rev-vdW-DF2": 2.01, "r²SCAN+rVV10": 2.25, "optB88-vdW": 2.16, "RPBE": 2.01, "range": "0.24 eV, 11% of their mean size (0.24 eV without RPBE)"}, "clean": {"rev-vdW-DF2": 1.8, "r²SCAN+rVV10": 1.85, "optB88-vdW": 1.88, "RPBE": 1.81}}, "reaction_energy_eV": {"covered": {"rev-vdW-DF2": -0.8, "r²SCAN+rVV10": -0.93, "optB88-vdW": -0.9, "RPBE": -0.75, "range": "0.18 eV, 21% of their mean size (0.13 eV without RPBE)", "signs": "agree"}, "clean": {"rev-vdW-DF2": -0.12, "r²SCAN+rVV10": -0.12, "optB88-vdW": -0.15, "RPBE": 0.11}}, "rise_of_the_top_from_the_clean_face_eV": {"rev-vdW-DF2": -0.5, "r²SCAN+rVV10": -0.53, "optB88-vdW": -0.52, "RPBE": -0.5, "range": "0.03 eV, 6% of their mean size (0.03 eV without RPBE)", "signs": "agree"}, "rates": {"about": "By transition-state theory, at kT/h over the highest in free energy of the top and the two sides, with no tunnelling, diffusion or count of equivalent paths. Where two fragments meet, a constant is per site, and is to be multiplied by both coverages. The adsorbate's atoms vibrate harmonically on a rigid slab, with imaginary modes and those under 50 cm⁻¹ raised to that, which understates the entropy of what is loosely bound. They leave out the layer's own vibrations and the entropy of its arrangements.", "°C": [200, 300, 400], "forward": {"rev-vdW-DF2_zero_point_change_to_the_top_eV": -0.19, "rev-vdW-DF2_prefactor_over_the_top_at_300_°C_per_s": "4.7e+12", "log10_rate_constant_per_s": {"rev-vdW-DF2": [1.8, 3.8, 5.1], "r²SCAN+rVV10": [0.6, 2.7, 4.2], "optB88-vdW": [1.2, 3.3, 4.7], "RPBE": [1.2, 3.2, 4.7], "range": [1.2, 1.1, 0.9], "range_without_RPBE": [1.2, 1.1, 0.9]}}, "backward": {"rev-vdW-DF2_zero_point_change_to_the_top_eV": -0.06, "rev-vdW-DF2_prefactor_over_the_top_at_300_°C_per_s": "5.1e+12", "log10_rate_constant_per_s": {"rev-vdW-DF2": [-8.0, -4.4, -1.8], "r²SCAN+rVV10": [-10.6, -6.5, -3.6], "optB88-vdW": [-9.6, -5.7, -2.9], "RPBE": [-8.1, -4.4, -1.9], "range": [2.6, 2.1, 1.8], "range_without_RPBE": [2.6, 2.1, 1.8]}}}, "in_rev-vdW-DF2": {"apart": {"NH2*": "N to 2 Si", "H*": "H to 1 Si", "NH*": "N to 2 Si"}, "along_the_path": {"before": {"eV_against_the_top_on_the_structures_mesh": -1.2, "parting_N1–H3_Å": 1.03, "bonded": "N to 2 Si"}, "top": {"eV_against_the_top_on_the_structures_mesh": 0.0, "parting_N1–H3_Å": 1.43, "bonded": "N to 2 Si; H to 1 Si"}, "after": {"eV_against_the_top_on_the_structures_mesh": -1.11, "parting_N1–H3_Å": 3.08, "bonded": "N to 2 Si; H to 1 Si"}}, "at_the_top": {"bonds_to_the_slab_Å": {"N1–Si(l)": [1.85, 1.86], "H3–Si(l)": [1.81]}, "own_bonds_Å": {"N1–H2": 1.03}, "bader_charge_e": -1.23, "bader_charges_e": {"N1": -1.67, "H2": 0.38, "H3": 0.07}, "work_function_eV": {"the_layer_alone": 4.62, "with_it": 4.35}, "wavenumbers_cm-1": "1358i 329 441 539 614 976 1051 1092 3338", "structure_Å": "N1 0.00 0.00 2.74; H2 -0.06 -0.10 3.76; H3 0.03 -1.33 2.20; Si(l) -1.61 0.52 1.99; Si(l) 1.73 0.18 2.06; Si(l) -0.22 -2.75 1.11"}}, "doubts": ["Some of these results are doubtful; see the notes after them."], "notes_on_the_results": {"doubts": ["NH2* moves distant atoms of the slab or the layer by up to 0.61 Å, so its energy may include a change of the face itself.", "H* moves distant atoms of the slab or the layer by up to 0.57 Å, so its energy may include a change of the face itself.", "NH* moves distant atoms of the slab or the layer by up to 0.8 Å, so its energy may include a change of the face itself.", "The top moves distant atoms of the slab or the layer by up to 0.81 Å, so its energy may include a change of the face itself.", "The top is taken against the reactant's rearranged layer too."]}, "run_times": ["a search for a fragment's layers with the learned potential PET-MAD (113 atoms): 2,237 s on 16 vCPUs (AMD EPYC).", "anneals by molecular dynamics, and relaxations with a learned potential, and not DFT (105 atoms): 147 s on one shared H100.", "relaxations with a learned potential, and not DFT (105 atoms): 1 s on one shared H100.", "rev-vdW-DF2 relaxation of a slab in our DFT code, 5 runs (105 atoms): 83 to 155 s each on 16 vCPUs (AMD EPYC, Intel Xeon).", "rev-vdW-DF2 single point on a slab in our DFT code, with a search for lower electronic states, 6 runs (105 to 108 atoms): 18 to 414 s each on 16 vCPUs (AMD EPYC, Intel Xeon).", "a search for a fragment's poses with the learned potential PET-MAD (108 atoms): 205 s on 16 vCPUs (AMD EPYC).", "a search for a step's saddles with the learned potential PET-MAD (108 atoms): 840 s on 16 vCPUs (AMD EPYC).", "rev-vdW-DF2 search for a saddle and its ends in our DFT code, with the learned potential PET-MAD choosing the steps (108 atoms): 820 s on 16 vCPUs (AMD EPYC).", "r²SCAN+rVV10 single point on a slab in our DFT code, with a search for lower electronic states, 3 runs (105 to 108 atoms): 113 to 304 s each on 16 vCPUs (AMD EPYC, Intel Xeon).", "optB88-vdW single point on a slab in our DFT code, with a search for lower electronic states, 3 runs (105 to 108 atoms): 37 to 122 s each on 16 vCPUs (AMD EPYC, Intel Xeon).", "RPBE single point on a slab in our DFT code, with a search for lower electronic states, 3 runs (105 to 108 atoms): 33 to 71 s each on 16 vCPUs (AMD EPYC, Intel Xeon).", "rev-vdW-DF2 force constants of an adsorbate by finite differences in our DFT code (108 atoms): 1,117 s on 16 vCPUs (Intel Xeon)."]}